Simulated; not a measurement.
{"fragment": "Zn(C2H5)2", "formula": "ZnC4H10", "covered_by": "C2H5*, 5 in the cell, or 4.9 a nm²", "face": "Ru(0001)", "about": "Part of a network of reactions for the thermal atomic layer deposition of Ru on itself. The slab was cut from the crystal at rev-vdW-DF2's lattice (a = 2.711, c = 4.276 Å), and is 6.4 Å thick, with its lowest 50% of atoms held. In rev-vdW-DF2's tests of this slab with Cl, CO and an adatom, a finer k-mesh than the energies' moved an energy of adsorption by up to 0.01 eV (0.5%), a wider cell (where the site was the same) by 0.01 eV (0.6%), and more held layers by 0.07 eV (3.3%), where the percentages are of those energies' mean size.", "method": "Plane-wave PAW DFT in our DFT code. rev-vdW-DF2 made the structures and vibrations, from starts that learned potentials proposed, and r²SCAN+rVV10, optB88-vdW and RPBE are single points on those structures. optB88-vdW is close kin to rev-vdW-DF2, so their agreement shows little. RPBE has no dispersion, so it binds large fragments too weakly, to the slab and to each other. A star marks what is adsorbed. Energies are electronic, with no zero-point energy unless they say so. PET-MAD ran with D3 dispersion. The slab is Ru64, with its lowest 32 atoms held, in a cell of 1.02 nm² by 27.5 Å, with a dipole correction. Its k-mesh is 2×2 shifted for structures and 3×3 shifted for energies, which are extrapolated from a Gaussian smearing of 0.2 eV. Each energy had a search for lower electronic states. rev-vdW-DF2's also tested for a magnet, and the other methods have spin only where it found one. In a bond or a structure the slab's atoms are marked (s) and the layer's (l), and z is from the slab's highest atom under the layer alone. Atoms count as bonded within 1.22 times the sum of their covalent radii plus 0.1 Å, and hollows of different stacking aren't told apart. Wavenumbers are with the slab held still, so by the reduced mass the stretch of a bond to one of its atoms is too low, by up to about half where that atom is much the lighter. The layer is held still too, so the stretch of a heavy atom's bond to one of its light atoms can be several times too low. The layer's copies are spectators, and whatever the equation names is added to them. Every structure has that same count, which stay whole on the slab but are arranged anew, and its energy is taken against the layer alone, as its own search arranged it, which needn't be the lowest way. What is added can squeeze the spectators into the rest of a small cell, which can cost more than on a wide face at this coverage. Only a metal atom that is added, bare or in a complex, may bond to spectators, and not if one of its ligands is their like. Any other bond to one counts as another species, and so as another step. Whether such a layer would form, or last at a process's temperature, isn't tested here.", "the_layer_alone_in_rev-vdW-DF2": {"copies_by_their_bonds": {"C to 3 Ru; H to 1 Ru": 2, "C to 2 Ru": 1, "C to 3 Ru; H to 1 Ru (×2)": 1, "C to 1 Ru": 1}}, "known_errors": ["Against 9 binding energies of H, O and small molecules on Ru, Rh and Ir, derived from measurements, the mean absolute error was 0.33 eV (29% of the mean size) in rev-vdW-DF2, 0.49 (43%) in r²SCAN+rVV10, 0.33 (29%) in optB88-vdW and 0.29 (25%) in RPBE. In rev-vdW-DF2, all of them were too strong. RPBE's error is mostly that of NH₃ and two alkanes, which it binds too weakly or not at all. In rev-vdW-DF2, 7 differences between them of over 0.2 eV (0.61 on average) were 25% off, and 100% had the right sign. So rev-vdW-DF2 missed our pass mark (0.2 eV and 25%, with differences under 50% off and 85% right in sign). Trends between faces are barely tested. No measured case had a halogen, a precursor or a large ligand, or was on Mo or a compound.", "In all 26 whole reactions that were checked against tabulated enthalpies (of metal halides, carbonyls and RuO₄), all four methods put the way from the gaseous precursor to the film too far uphill, by a mean 1.6 to 1.9 eV a molecule (47% to 57% of the mean size). Their spread doesn't show this error, and how it's shared among the steps is unknown.", "That check is of clean faces. Among spectators only two values were checked, water's binding among O on Ru and CO's barrier to burning among O on Rh (with 0.44 of a layer, against the measured 0.5), and the mean absolute error was 0.18 eV (20% of the mean size) in rev-vdW-DF2, 0.33 (37%) in r²SCAN+rVV10, 0.18 (21%) in optB88-vdW and 0.27 (30%) in RPBE. These are too few for a pass.", "A lower arrangement may exist. A fragment that is no step's reactant has seldom had such a start.", "Of 161 random states and tops on covered faces, a search twice as long from another seed found one lower by over 0.1 eV for 29 (18%), by 1.12 eV at most, and only a higher one for 25. It found one for 1 of the 2 that had none.", "In 14 random cases with no spin in the narrower cells, VASP's r²SCAN+rVV10 gave the saddles' heights over their two ends within 0.008 eV of this program's on average (1.0% of their mean size), and 0.04 eV at worst."], "search": "The learned potential PET-MAD relaxed 56 starts, and then 32 changes to the lowest. The starts brought the free molecule down onto the layer or into a hole in it, or took its poses from the clean face, so a lower form may lie behind a barrier. Some were set aside, as it broke up (2 starts). Another learned potential relaxed the lowest again. DFT relaxed 7 of the proposed structures.", "reaction": "Zn(C2H5)2(g) → Zn(C2H5)2*", "its_energy_eV": {"covered": {"rev-vdW-DF2": -1.0, "r²SCAN+rVV10": -1.35, "optB88-vdW": -1.11, "RPBE": 0.89, "range": "2.24 eV, 206% of their mean size (0.35 eV without RPBE)", "signs": "differ, but only by RPBE's"}}, "entrance": "PET-MAD pressed the molecule through the layer onto the slab and lifted it off in several ways, and DFT relaxed only the highest point of the lowest one or two, with the height of its centre held and springs that keep its bonds from stretching far, which can raise it. A point whose layer then moved by over 0.8 Å is passed over, so the easiest way in may be lower. It lay 3.7 Å from the slab, and at -0.21 eV against the free molecule in rev-vdW-DF2. So no clear barrier over the gas was seen, but the potential may hide one further in. The layer moved by up to 0.7 Å in that relaxation, so a point further in may lie higher.", "in_rev-vdW-DF2": {"bonded": "Zn to 2 Ru", "bonds_to_the_slab_Å": {"Zn1–Ru(s)": [2.58, 2.61]}, "own_bonds_Å": {"Zn1–C2": 2.02, "C2–C5": 1.53, "Zn1–C9": 2.06, "C9–C12": 1.53}, "bader_charge_e": -0.1, "bader_charges_e": {"Zn1": 0.57, "C2": -0.25, "C5": 0.04, "C9": -0.29, "C12": 0.04}, "work_function_eV": {"the_layer_alone": 3.69, "with_it": 3.94}, "wavenumbers_cm-1": "55 66 69 88 108 122 134 137 162 205 223 245 264 423 455 549 598 883 885 919 926 971 978 1106 1108 1196 1202 1346 1353 1358 1405 1432 1440 1444 1447 2842 2892 2904 2914 2929 2954 2967 2973 2993 3009", "to_the_nearest_spectators_Å": ["H3–H(l) 2.27", "H10–H(l) 2.32", "H4–H(l) 2.33"], "structure_Å": "Zn1 0.00 0.00 2.17; C2 0.84 1.26 3.51; H3 1.79 1.63 3.09; H4 0.18 2.13 3.61; C5 1.08 0.60 4.87; H6 0.13 0.39 5.40; H7 1.67 1.25 5.54; H8 1.61 -0.36 4.80; C9 -0.67 -1.85 2.78; H10 0.32 -2.20 3.13; H11 -1.01 -2.62 2.07; C12 -1.66 -1.77 3.95; H13 -2.68 -1.54 3.61; H14 -1.38 -1.01 4.69; H15 -1.71 -2.74 4.48; Ru(s) -0.70 -1.29 0.01; Ru(s) 0.63 1.07 -0.09; H(l) 3.82 2.27 2.31; H(l) 1.03 -3.92 1.76; H(l) -0.20 3.63 1.87"}, "notes": ["On the clean face it relaxed to Zn(C2H5)* + C2H5*."], "doubts": ["Some of these results are doubtful; see the notes after them."], "notes_on_the_results": {"doubts": ["In rev-vdW-DF2 2 of 7 starts of Zn(C2H5)2* didn't stay as they were. The lowest of those became Zn(C2H5)* + C2H5*, 0.50 eV below the given state, which may be short-lived."]}, "run_times": ["a search for a fragment's layers with the learned potential PET-MAD (141 atoms): 2,943 s on 16 vCPUs (AMD EPYC).", "anneals by molecular dynamics, and relaxations with a learned potential, and not DFT (99 atoms): 108 s on one shared H100.", "relaxations with a learned potential, and not DFT, 2 runs (99 to 114 atoms): 2 to 4 s each on one shared H100.", "rev-vdW-DF2 relaxation of a slab in our DFT code, 12 runs (99 to 114 atoms): 84 to 549 s each on 16 vCPUs (AMD EPYC, Intel Xeon).", "rev-vdW-DF2 single point on a slab in our DFT code, with a search for lower electronic states, 7 runs (99 to 114 atoms): 36 to 589 s each on 16 vCPUs (AMD EPYC, Intel Xeon).", "a search for a fragment's poses with the learned potential PET-MAD (79 atoms): 1,328 s on 16 vCPUs (AMD EPYC).", "a search for a fragment's poses among spectators with the learned potential PET-MAD (114 atoms): 1,230 s on 16 vCPUs (Intel Xeon).", "r²SCAN+rVV10 single point on a slab in our DFT code, with a search for lower electronic states, 4 runs (99 to 114 atoms): 224 to 709 s each on 16 vCPUs (AMD EPYC, Intel Xeon).", "optB88-vdW single point on a slab in our DFT code, with a search for lower electronic states, 4 runs (99 to 114 atoms): 71 to 137 s each on 16 vCPUs (Intel Xeon).", "RPBE single point on a slab in our DFT code, with a search for lower electronic states, 4 runs (99 to 114 atoms): 44 to 149 s each on 16 vCPUs (AMD EPYC, Intel Xeon).", "rev-vdW-DF2 force constants of an adsorbate by finite differences in our DFT code, 3 runs (114 atoms): 984 to 1,195 s each on 16 vCPUs (AMD EPYC, Intel Xeon).", "rev-vdW-DF2 relaxation with a molecule's height held in our DFT code, with the learned potential PET-MAD choosing the steps, 2 runs (114 atoms): 178 to 205 s each on 16 vCPUs (AMD EPYC)."]}